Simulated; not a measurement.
{"formula": "Mn7Sb10O18Br8", "space_group": "P-1", "property": "effective masses", "method": {"name": "r²SCAN+U+rVV10 without spin–orbit coupling or phonons, as the bare bands' conductivity masses, averaged over each edge's carriers at 300 K", "program": "The DFT code and BoltzTraP2 26.3.1"}, "notes": ["A carrier's mass is the harmonic mean over directions.", "The distance to the next band is the least at one k-point, among the states within 0.1 eV of the edge.", "Spin–orbit coupling on its heavy atoms can change the masses markedly.", "The moments are held in their order, which a real crystal may have lost at 300 K. Another order, even of nearly the same energy, can halve or double a heavy mass.", "Values are capped at 50 mₑ. A heavier mass is only rough, and the interpolation's noise can make it far too light.", "These masses can depend strongly on the U, and with the same U two codes differed by a quarter in one of our tests. Real carriers in such a crystal may hop as small polarons, which are left out.", "The remaining notes are on the crystal's structure and ground state.", "In our tests on oxides of divalent Mn or Ni, the gap in r²SCAN with a U was mostly too narrow, by up to 1.8 eV.", "r²SCAN+U+rVV10 can choose the wrong magnetic order, or give one to a crystal that really has none."], "caution": "Some of these results are doubtful; see the notes after them.", "structure": {"cell": {"a": 9.927, "b": 10.064, "c": 10.106, "alpha": 74.17, "beta": 66.01, "gamma": 65.28}, "sites": [["Mn", "1a", 0, 0, 0], ["Mn", "2i", 0.0111, 0.65, 0.874], ["Mn", "2i", 0.3454, 0.4611, 0.6022], ["Mn", "2i", 0.3548, 0.7368, 0.7008], ["Sb", "2i", 0.0149, 0.325, 0.7719], ["Sb", "2i", 0.3131, 0.7837, 0.3483], ["Sb", "2i", 0.3255, 0.4341, 0.9668], ["Sb", "2i", 0.3309, 0.1409, 0.864], ["Sb", "2i", 0.3352, 0.086, 0.4765], ["O", "2i", 0.0696, 0.5441, 0.0764], ["O", "2i", 0.0915, 0.1591, 0.9194], ["O", "2i", 0.2289, 0.2774, 0.0164], ["O", "2i", 0.2485, 0.295, 0.7084], ["O", "2i", 0.2586, 0.5628, 0.799], ["O", "2i", 0.3705, 0.9507, 0.3507], ["O", "2i", 0.4042, 0.6574, 0.5005], ["O", "2i", 0.4372, 0.9202, 0.6121], ["O", "2i", 0.4737, 0.2803, 0.8011], ["Br", "2i", 0.0242, 0.6323, 0.6072], ["Br", "2i", 0.0639, 0.9399, 0.7124], ["Br", "2i", 0.2857, 0.7849, 0.9898], ["Br", "2i", 0.3552, 0.4414, 0.3151]], "relaxed_in": "r²SCAN+U+rVV10 (U = 1.7 eV on Mn)", "starting_structure": "a measured one from the Crystallography Open Database"}, "values": {"electron_mass_mₑ": 2.0, "electron_masses_by_direction_mₑ": {"at 4° from b": 0.78, "at 14° from the normal to the bc plane": 5.7, "at 6° from the normal to the ab plane": 30}, "electron_mass_within_layers_mₑ": 1.5, "electron_density_of_states_mass_mₑ": 3.6, "effective_density_of_conduction_states_at_300_K_per_cm3": 1.7e+20, "distance_to_the_next_conduction_band_of_its_spin_eV": 0.01, "hole_mass_mₑ": 37, "hole_masses_by_direction_mₑ": {"at 17° from [011]": 20, "at 17° from [01−1]": 37, "at 2° from the normal to the bc plane": "over 50"}, "hole_mass_within_layers_mₑ": 33, "hole_density_of_states_mass_mₑ": 7.7, "effective_density_of_valence_states_at_300_K_per_cm3": 5.3e+20, "distance_to_the_next_valence_band_of_its_spin_eV": 0.05}, "ground_state": {"method": "r²SCAN+U+rVV10", "program": "dft", "energy_above_hull_meV_per_atom": 0, "magnetic_order": "antiferromagnetic"}, "notes_on_the_results": {"notes": ["Holes: 19.6 mₑ at 17° from [011], 37.1 at 17° from [01−1] and 270 at 2° from the normal to the bc plane, with a harmonic mean of 36.7. Within the layers the mass runs from 20.4 mₑ at 9° from b to 81 along [10−1], with a harmonic mean of 32.6, or 29.0 with the heavier counted as 50. Their density-of-states mass, with all bands and valleys, is 7.66 mₑ. At the edge's own wavevector, the next band of its spin lies 0.18 eV lower. Among the states within 0.1 eV of the edge, that vertical distance falls to about 0.05 eV.", "The magnetic cell is twice as large as the crystal's primitive cell. That folds the bands, so the next band can be the same one, brought from another wavevector."], "on_the_method": {"known_error": "We have no test on magnets or on bands as narrow as its holes', whose masses depend strongly on the functional and the U, and whose real carriers often hop as small polarons."}}, "run_times": {"this_property": ["r²SCAN+U+rVV10 single point with band energies, 11 runs (86 atoms, 32 k-points, spin-polarised): from 2.9 min (bands at 21 k-points) to 17 min (bands at 108 k-points) on 16 vCPUs (AMD EPYC), summing to 1.7 h.", "BoltzTraP2, band interpolation and Boltzmann transport (86 atoms, 18 bands, 417 irreducible k-points): 4 s on 4 vCPUs (AMD EPYC).", "Together these used 27 vCPU-hours."]}}